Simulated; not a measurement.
{"formula": "ScInF4", "space_group": "C2/c", "property": "point defect", "of": {"defect": "O on F's site", "site": ["F", "8f", 0.2084, 0.4564, 0.6865]}, "method": {"name": "r²SCAN supercell at one k-point, searched from several starting structures in PBEsol, relaxed in VASP, given its energies by single points in our DFT code, corrected for its size, and set against HSE06's band edges", "program": "VASP 6.6.1 for the supercells' structures, with our DFT code for their energies, our DFT code for the band edges and the permittivity, and pydefect 0.10.1 for the correction", "known_error": "Twenty-four acceptors' levels were 0.26 eV from measured ones on average, and mostly too deep, and localised holes were up to 0.8 eV too deep; formation energies were 0.5 eV off for Schottky and Frenkel pairs, nearly all in halides, and a like calculation of neutral oxygen vacancies was 0.8 eV off. All those tests but the oxygen vacancies' had VASP's energies for the supercells, and not our DFT code's. The cells weren't relaxed again in our DFT code, which would usually change the energies only slightly. A capture's relaxation and emission peak are more sensitive to that."}, "notes": ["Charges from +1 to −1 were calculated, in a supercell of 60 atoms whose images lie 10.3 Å apart. There, at one mean-value k-point, away from Γ, VASP relaxed eleven defect structures with PBEsol, and then, with r²SCAN, the best at each charge that the defect held. A relaxation stops, often at its first step in the second functional, once it is predicted to gain under 4 meV more in the first or 8 meV in the second, and that gain is counted. One that runs out of steps may have up to 50 meV left. The size correction (after Kumagai and Oba) uses a static permittivity of 13 to 39 by axis. Of two sites it is on the one that is lowest at a charge of −1, by 0.38 eV in PBEsol. Its other charges were started only there, and on another site its levels may differ.", "The remaining notes are on the crystal's structure and ground state.", "The gap of a halide in r²SCAN is typically 25 to 35% too narrow, by our tests."], "caution": "Some of these results are doubtful; see the notes after them.", "values": {"host_band_gap_eV": 3.67, "stable_charges": [1, 0, -1], "transition_levels": [{"charges": "+1/0", "above_valence_band_eV": null, "below_conduction_band_eV": null}, {"charges": "0/-1", "above_valence_band_eV": 1.14, "below_conduction_band_eV": 2.54, "kind": "hole localised at the defect"}], "formation_energy_with_fermi_level_at_valence_band_top_eV": {"+1": null, "0": 0.95, "-1": 2.09}, "formation_energy_with_fermi_level_in_mid_gap_eV": 0.25, "growth_for_these_energies": {"favours_the_defect": "most", "chemical_potentials_from_elements_at_0_K_eV": {"O": -3.16, "F": -3.75}, "in_equilibrium_with": ["the phases into which the crystal would decompose, in its place", "solid InF₂ from Alexandria", "solid InOF from the Materials Project"]}, "unpaired_electrons": {"+1": null, "0": 1, "-1": 0}, "capture_of_a_carrier": {"charge_before": 0, "captures": "electron", "zero_phonon_line_eV": 2.53, "relaxation_energy_eV": 1.3, "mean_phonon_energy_meV": 44, "huang_rhys_factor": 29.9, "classical_barrier_to_nonradiative_capture_eV": 0.29, "emission_peak_if_radiative_eV": 1.23, "emission_width_at_300_K_eV": 0.68}}, "structure": {"cell": {"a": 13.426, "b": 5.235, "c": 5.733, "beta": 106.05}, "sites": [["Sc", "4c", 0.25, 0.25, 0], ["In", "4e", 0, 0.2521, 0.25], ["F", "8f", 0.1078, 0.1024, 0.9403], ["F", "8f", 0.2084, 0.4564, 0.6865]], "relaxed_in": "r²SCAN", "starting_structure": "a calculated one from the Alexandria database"}, "ground_state": {"method": "r²SCAN", "program": "our DFT code", "energy_above_hull_meV_per_atom": 16, "magnetic_order": "none"}, "notes_on_the_results": {"notes": ["Aligned by the mean electrostatic potential, HSE06's valence-band top lies 0.20 eV below r²SCAN's, and its conduction-band bottom 0.46 eV above r²SCAN's, whose gap is 3.00 eV with the supercell's settings. Unless it is said below, a deep level stays put while those edges move, so its depth changes by that edge's shift.", "The formation energies and levels are from single points in our DFT code with r²SCAN, at the same k-point, on the structures that VASP relaxed: the perfect cell's and the defect's at charges of +1, 0 and −1, and also as the trapped hole distorts it. The elements' energies are our DFT code's too, as the chemical potentials are. The structures, the spins, the orbitals that decide which states count and the relaxation that follows a capture are VASP's. So are r²SCAN's own gap and band edges above, and the energy by which the perfect crystal traps a carrier, which therefore compares only roughly with the energies here.", "The level (+1/0) isn't settled, since if the localised hole comes out too deep, it comes out too near the valence band. At the level (0/−1) the hole is localised on a single In (one with 3 F and 1 O neighbours). Its energy is taken from the orbital that it empties, in the distorted cell with that orbital filled, since r²SCAN would spread it out, and moves with the valence-band top from r²SCAN to HSE06.", "At a charge of −1, it has 2 Sc at 1.93 Å, where F had 2 Sc at 2.04 Å. At a charge of +1, it has 2 Sc at 2.01 to 2.04 Å and 1 In at 2.12 Å, where F had 2 Sc at 2.04 Å, and one F atom has moved 1.4 Å towards the defect's site. At a charge of 0 the defect has the localised hole. 57% of its orbital is on one In, with 9% on one O and 6% on another In nearby. The first In's 3 bonds to F, of 2.43 to 2.64 Å, shorten by between 0.14 and 0.29 Å, and its bond to O, of 2.75 Å, shortens by 0.52 Å. The In moves 0.36 Å relative to those neighbours.", "These energies put the crystal 16 meV per atom above its competing phases of other formulas, which is within the functional's error, so it is taken as level with them, which narrows the chemical potentials' range or fixes them.", "At a charge of 0 the defect can capture an electron from the conduction-band bottom, which frees 2.53 eV. The atoms then move, by 5.6 amu^½ Å in mass-weighted distance, and give 1.30 eV to phonons, so the emission peaks at 1.23 eV. Of that relaxation, 0.50 eV is the correction for the cell's size, mostly for the ions' polarisation beyond it. The motion and its forces are only those within the cell. By the forces that set off that motion, the phonons' mean energy is 44 meV, and so the Huang–Rhys factor is 30. That makes the band 0.56 eV wide at half its height in the cold, and 0.68 eV at 300 K. The two states' parabolas cross 0.29 eV up, which is the classical barrier to capture without light. Any error in HSE06's gap passes into these energies. Stiff modes rule the phonons' mean energy, so the Huang–Rhys factor is a lower bound. The electron is taken from its band's edge, though by this method it first traps itself in this crystal, by 1.08 eV, which would lower the zero-phonon line by as much. In our tests in GaN, this method's emission peaks were 0.15 to 0.9 eV too low.", "By this method a hole also traps itself in the perfect crystal, by 0.72 eV, so no more than the rest of its depth binds it to the defect.", "F₂ and O₂ are taken as no richer than at 1000 K and 1 bar, and all else is at 0 K. With the Fermi level less than 1.59 eV below the conduction-band bottom its energy is below zero, so it would form until it had pushed the Fermi level back.", "Only the nearest neighbours are listed, so longer bonds may be left out. HSE06 often makes so wide a gap too narrow, by a few tenths of an eV or, in the widest, by over 2 eV, so levels may lie further from one edge or both than is given, and one just inside the true gap may be missed. The edges' error also passes into the formation energies of charged states, and of those with a shallow or localised carrier.", "With two or more holes, this defect may have a lower structure than the search found, since the atoms around it can then bond or move in more ways than were tried. So the values that this is likeliest to change aren't given, and the others are for the structures that were found."]}, "run_times": {"this_property": ["Our DFT code, r²SCAN single point (12 atoms, 48 k-points): 6 s on 4 vCPUs (AMD EPYC).", "Our DFT code, HSE06 single point with band energies (12 atoms, 48 k-points, bands at 2 k-points): 67 s on 16 vCPUs (AMD EPYC).", "Our DFT code, r²SCAN single point with band energies (12 atoms, 100 k-points, bands at 4 k-points): 9 s on 4 vCPUs (AMD EPYC).", "Our DFT code, r²SCAN DFPT Γ-point phonons, permittivity and Born charges with their ground state (12 atoms, 75 k-points, further k-points of its own for the field's response): 51 s on 16 vCPUs (AMD EPYC).", "pydefect, finite-size charge corrections, 18 runs: 2 to 4 s each on 4 vCPUs, summing to 53 s.", "Our DFT code, r²SCAN single point, 5 runs (60 atoms, 1 k-point): from 16 s to 44 s (spin-polarised) on 4 vCPUs (Intel Xeon), summing to 2.2 min.", "Our DFT code, r²SCAN single point with band energies (12 atoms, 100 k-points, bands at 15 k-points): 12 s on 4 vCPUs (Intel Xeon).", "Its runs, timed or not, include those on the perfect crystal, and any on an element, but not those behind its hull of competing phases."]}}